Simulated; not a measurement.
{"formula": "CsClO3", "space_group": "R3m", "property": "second-order optical susceptibility", "method": {"name": "r²SCAN perturbation theory to third order, for the electrons at low frequency with the ions held", "program": "The DFT code, with our own scripts for the figures over directions", "known_error": "In our tests on 17 crystals with gaps over 1.5 eV in r²SCAN, a main entry was typically 15% from the one measured with infrared light and at worst 3 times it, in NaNO₂, and small entries were far rougher."}, "notes": ["The response has local fields but no excitons, and keeps r²SCAN's own gap, which is about 5.8 eV on its k-mesh, though a mesh can miss the band edges.", "d is half of χ⁽²⁾, in Voigt's notation with x along a and z along c. Symmetry, and Kleinman's at low frequency, gives the entries that aren't listed, and all change sign in the inverted crystal.", "A powder's d is Kurtz and Perry's root mean square over orientations, which ignores phase matching. The largest d is a size, without its sign.", "Miller's ratio is the powder's d over the cube of the mean linear susceptibility.", "The remaining notes are on the crystal's structure and ground state.", "The gap in r²SCAN is typically 20 to 30% too narrow, by our tests."], "structure": {"cell": {"a": 6.434, "c": 8.211}, "sites": [["Cs", "3a", 0, 0, 0], ["Cl", "3a", 0, 0, 0.4644], ["O", "9b", 0.1241, 0.8759, 0.3953]], "relaxed_in": "r²SCAN", "starting_structure": "a measured one from the Crystallography Open Database"}, "values": {"powder_d_pm_per_V": 0.57, "largest_d_with_pump_and_harmonic_polarised_alike_pm_per_V": 0.81, "light_polarised_for_that_d": "at θ = 74° from z and φ = 30° from x", "d_pm_per_V": {"d22": 0.66, "d33": 0.65, "d31": -0.31}, "refractive_indices_for_light_polarised": {"across c": 1.594, "along c": 1.492}, "miller_ratio_pm_per_V": 0.193}, "measured": ["Measured: refractive index 1.587 (powder, at 589 nm, in the basal plane, grain immersion in white light).", "Measured: refractive index 1.508 (powder, at 589 nm, along c, grain immersion in white light)."], "ground_state": {"method": "r²SCAN", "program": "dft", "energy_above_hull_meV_per_atom": 90, "magnetic_order": "none"}, "run_times": {"this_property": ["r²SCAN DFPT Raman tensors and χ⁽²⁾ with their ground state (5 atoms, 4×4×4 k-mesh, further k-points of its own for the field's response): 14 s on 16 vCPUs (Intel Xeon)."]}}